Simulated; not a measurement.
{"formula": "SrTi(AsO4)2", "space_group": "C2/m", "property": "Bader charges", "method": {"name": "r²SCAN, with Bader's analysis of the density", "program": "our DFT code", "known_error": "In our tests on over 100 crystals, our DFT code's and VASP's mean charges of an element differed by 0.01 e in the median, and by about 0.3 e at most, in perchlorates, where our DFT code's match a calculation with all the electrons."}, "notes": ["Sites are numbered by element in the order of the structure's list, and are given only where an element's atoms differ by 0.05 e or more.", "A Bader charge is not an oxidation state: in a salt it's usually smaller, and in an alloy it also counts how the atoms share the space.", "Our own script averages the atoms' charges, and gives any maximum of the density on a bond between two like atoms of a non-metal or metalloid to those atoms.", "The remaining notes are on the crystal's structure and ground state.", "The gap in r²SCAN is typically 20 to 30% too narrow, by our tests."], "values": {"mean_charges_e": {"Sr": 1.72, "Ti": 2.43, "As": 2.86, "O": -1.23}, "charges_of_unlike_sites_e": {"O1": -1.18, "O2": -1.25, "O3": -1.25}, "mean_basin_volumes_Å3": {"Sr": 17.9, "Ti": 6.8, "As": 7.8, "O": 15.6}}, "structure": {"cell": {"a": 8.223, "b": 5.46, "c": 7.42, "beta": 93.28}, "sites": [["Sr", "2a", 0, 0, 0], ["Ti", "2c", 0, 0, 0.5], ["As", "4i", 0.3685, 0, 0.7166], ["O", "4i", 0.2293, 0, 0.5412], ["O", "4i", 0.3012, 0, 0.9222], ["O", "8j", 0.0136, 0.2463, 0.3058]], "relaxed_in": "r²SCAN", "starting_structure": "a calculated one, made by putting other elements into a structure from the Materials Project or the Crystallography Open Database and relaxing it with the learned potential PET-OMat"}, "ground_state": {"method": "r²SCAN", "program": "our DFT code", "energy_above_hull_meV_per_atom": 14, "magnetic_order": "none"}, "run_times": {"this_property": ["Our DFT code, r²SCAN single point with Bader charges (12 atoms, 240 k-points): 20 s on 4 vCPUs (AMD EPYC)."]}}